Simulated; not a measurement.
{"formula": "Mn2O3F", "space_group": "C2", "property": "orbital make-up of the electronic states", "method": {"name": "r²SCAN+U (U = 1.7 eV on Mn), with Löwdin's projections of the states", "program": "our DFT code", "known_error": "In our tests on eleven compounds of Cr to Ni, VASP's U, which acts on other orbitals than our DFT code's, gave the d states 1 to 9 points more of the valence edge, in one made the lowest empty state another band's, and moved the d states' centre up by up to 0.4 eV and the anion's p down by up to 0.6 in the five where those were compared, while another choice of orbitals often changes a share by 10 to 60% of itself."}, "notes": ["Our DFT code projects the states on free atoms' orbitals, made orthogonal by Löwdin's method, and our own script averages over energy, so counts and shares are approximate.", "A shell's centre is the mean energy of the middle 80% of its filled states, over all its element's atoms, and its marks are the means around their 10% and 90% points. Its count includes its share of the bonds, so a formally empty shell has one too.", "What a shell has below the lowest energy that is counted, as in the 2s bands of N, O and F, is left out, so its count can be short.", "Energies are from the Fermi level, and states are counted down to −12 eV. A shell may have gaps between its marks, so its centre is a mean and needn't be a level. Weight in a distant band can pull a mark far out, and the centre too.", "The U lowers the filled states of the shell that it acts on and raises the empty ones, so these figures depend on its size.", "Densities of states are of both spins, and are converged to about 5%, except beside narrow peaks and in dips. Those at the Fermi level are averaged over about 0.1 eV, so beside a steep edge they take in its tail.", "The rest of the states lies in shells that aren't named, such as most elements' outer s, or in no orbital, as between the atoms. Most metals' empty p shells aren't projected on, so their neighbours' counts and shares take in part of that weight.", "The remaining notes are on the crystal's structure and ground state.", "r²SCAN+U can choose the wrong magnetic order, or give one to a crystal that really has none."], "caution": "The crystal's structure or ground state is in some doubt; see the notes after the results.", "values": {"filled_shells": {"Mn 3d": {"electrons_per_atom": 4.8, "centre_eV": -4.69, "lower_mark_eV": -7.1, "upper_mark_eV": -1.8}, "O 2p": {"electrons_per_atom": 5.0, "centre_eV": -3.95, "lower_mark_eV": -6.6, "upper_mark_eV": -1.5}, "F 2p": {"electrons_per_atom": 5.6, "centre_eV": -5.89, "lower_mark_eV": -7.6, "upper_mark_eV": -3.5}}, "states_at_the_fermi_level_per_eV_per_atom": 0.17, "mean_states_per_eV_per_atom_in_ranges_from_the_fermi_level": {"−1.5 to 0 eV": 0.27, "−0.3 to 0 eV": 0.11, "0 to 0.3 eV": 0.2, "0 to 1.5 eV": 0.19}, "shares_at_the_fermi_level_percent": {"Mn 3d": 56, "O 2p": 31, "F 2p": 5, "the rest": 8}, "states_at_the_fermi_level_per_eV_per_atom_of_its_element": {"Mn 3d": 0.29, "O 2p": 0.1, "F 2p": 0.052}}, "structure": {"cell": {"a": 8.596, "b": 6.525, "c": 8.621, "beta": 92.65}, "sites": [["Mn", "2a", 0, 0, 0], ["Mn", "2b", 0, 0.4551, 0.5], ["Mn", "4c", 0.1248, 0.4711, 0.1244], ["Mn", "4c", 0.1256, 0.9884, 0.6261], ["Mn", "4c", 0.2496, 0.4519, 0.7491], ["O", "2a", 0, 0.2853, 0], ["O", "2b", 0, 0.1677, 0.5], ["O", "4c", 0.0275, 0.9764, 0.2223], ["O", "4c", 0.0285, 0.4643, 0.7202], ["O", "4c", 0.2221, 0.9786, 0.0304], ["O", "4c", 0.2226, 0.463, 0.526], ["O", "4c", 0.2476, 0.6627, 0.2506], ["F", "2a", 0, 0.6999, 0], ["F", "2b", 0, 0.7764, 0.5], ["F", "4c", 0.2399, 0.7573, 0.7424]], "relaxed_in": "r²SCAN+U (U = 1.7 eV on Mn)", "starting_structure": "a calculated one from the Materials Project"}, "ground_state": {"method": "r²SCAN+U", "program": "our DFT code", "energy_above_hull_meV_per_atom": 44, "magnetic_order": "ferromagnetic", "kind_of_order_is_decided_in_this_method": false}, "notes_on_the_results": {"notes": ["Within 1.5 eV of the Fermi level the density of states, per eV and atom and averaged over about 0.1 eV, is highest (0.58) at the lower end of that range. Within 1.5 eV of the Fermi level it is lowest (0.044) at −0.45 eV.", "The remaining notes are on the crystal's structure and ground state.", "Another structure of this formula, one from the Materials Project in space group Amm2, lies 10 meV per atom below the crystal.", "The electrons with a U may settle in several states, and this is the lowest that a search found in this cell.", "The crystal comes out as a metal with its U, which suits insulators: a U favours moments, and an order of charges or orbitals that would open a gap can be missed."]}, "run_times": {"this_property": ["Our DFT code, r²SCAN+U single point with density of states (24 atoms, 196 k-points, 1,352-point k-mesh for the density of states, spin-polarised): 5.1 min on 16 vCPUs (AMD EPYC)."]}}